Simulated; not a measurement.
{"formula": "Ba3InSe4Cl", "space_group": "I4/mcm", "property": "surface energy and band edges", "of": {"face": "(1 1 2)", "termination": "half a plane of In2Cl2, with Se at 0.52 Å beneath it as cut"}, "method": {"name": "r²SCAN+rVV10 on a slab, with HSE06 for the band edges that are marked so", "program": "dft", "known_error": "In our tests on ten faces, ionisation energies were on average 0.4 eV off in HSE06 and 0.8 in r²SCAN, and up to 1.1 and 1.7 too low (MgO), and seven faces' affinities 0.3 and 0.4 eV off on average, and up to 0.9 and 1.2; the surface energy is untested."}, "notes": ["The cut leaves half of one plane on each side, and a face that ends in a whole plane can have very different values.", "The cut breaks 8.6 Ba–Se (3.10 to 3.58 Å), 5.1 Ba–Cl (3.24 to 3.79 Å) and 1.7 In–Se (2.55 Å) bonds per nm², for the two new faces together.", "The slab is bare and stoichiometric. A learned potential (PET-OMat) chose its cut and starting positions, from which r²SCAN+rVV10 relaxed it, with its middle held. A reconstruction may have been missed.", "The remaining notes are on the crystal's structure and ground state.", "The gap in r²SCAN+rVV10 is typically 20 to 30% too narrow, by our tests."], "caution": "Some of these results are doubtful; see the notes after them.", "structure": {"cell": {"a": 8.527, "c": 15.142}, "sites": [["Ba", "4a", 0, 0, 0.25], ["Ba", "8h", 0.1527, 0.6527, 0], ["In", "4b", 0, 0.5, 0.25], ["Se", "16l", 0.1627, 0.6627, 0.3575], ["Cl", "4c", 0, 0, 0]], "relaxed_in": "r²SCAN+rVV10", "starting_structure": "a measured one from the Crystallography Open Database", "slab": {"atoms": 90, "thickness_A": 23.6, "surface_cell": {"a": 9.68, "b": 12.06, "gamma": 90.0}}}, "values": {"surface_energy_J_per_m2": 0.54, "ionisation_energy_eV": 5.72, "electron_affinity_eV": 2.91, "ionisation_energy_hse06_eV": 5.99, "electron_affinity_hse06_eV": 2.69, "gap_at_face_eV": 2.81, "tensile_surface_stress_averaged_over_directions_N_per_m": 0.3, "outer_atoms_move_out_from_slab_middle_A": {"Cl": -0.35, "In": -0.74}}, "ground_state": {"method": "r²SCAN+rVV10", "program": "dft", "energy_above_hull_meV_per_atom": 0, "magnetic_order": "none"}, "notes_on_the_results": {"notes": ["Relaxing moves Se atoms by up to 1.4 Å, so the values are of a face that has rearranged, and may no longer end as it was cut."]}, "run_times": {"this_property": ["The learned potential PET-OMat, first guess at the structure, which DFT may not use (18 atoms): 11 s on 4 vCPUs (AMD EPYC).", "The learned potential PET-OMat, screening and relaxations of candidate slabs, 3 runs (at most 128 atoms): from 2.2 min (1 face) to 8.8 min (12 faces) on 16 vCPUs (AMD EPYC), summing to 13 min.", "r²SCAN+rVV10 single point, 10 runs: from 12 s (36 atoms, 24 k-points) to 4.7 min (54 atoms, 42 k-points, cell with vacuum) on 16 vCPUs (Intel Xeon), summing to 15 min.", "r²SCAN+rVV10 single point, 4 runs: from 12 s (18 atoms, 36 k-points) to 84 s (36 atoms, 9 k-points, cell with vacuum) on 4 vCPUs, summing to 2.2 min.", "r²SCAN+rVV10 relaxation in a fixed cell (36 atoms, 4 k-points, cell with vacuum, 5 steps): 2.1 min on 4 vCPUs (Intel Xeon 6975P-C).", "r²SCAN+rVV10 relaxation in a fixed cell, 3 runs (cell with vacuum): from 48 s (54 atoms, 4 k-points, 5 steps) to 2.3 min (72 atoms, 2 k-points, 9 steps) on 16 vCPUs (Intel Xeon), summing to 5.2 min.", "r²SCAN+rVV10 relaxation in a fixed cell (54 atoms, 4 k-points, cell with vacuum, 8 steps): 6 s on one H100 GPU.", "r²SCAN+rVV10 single point with band energies, 2 runs (cell with vacuum): 5.8 min (54 atoms, 9 k-points, bands at 14 k-points) and 9.3 min (90 atoms, 6 k-points, bands at 12 k-points) on 16 vCPUs (Intel Xeon).", "r²SCAN+rVV10 single point with band energies (18 atoms, 16 k-points, bands at 1 k-point): 15 s on 4 vCPUs (Intel Xeon).", "HSE06 single point with band energies (18 atoms, 16 k-points, bands at 2 k-points): 36 s on 16 vCPUs (Intel Xeon).", "HSE06 single point, 2 runs (cell with vacuum): 67 s (36 atoms, 4 k-points) and 2.5 min (54 atoms, 2 k-points) on 16 vCPUs.", "Together these used 14 vCPU-hours and 6 s of an H100.", "These runs were for 4 cuts of its faces together."]}}